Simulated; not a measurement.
{"formula": "Mn3Ga", "space_group": "Fm-3m", "property": "orbital make-up of the electronic states", "method": {"name": "r²SCAN, with Löwdin's projections of the states", "program": "our DFT code", "known_error": "In our tests on 61 crystals, our DFT code and VASP agreed within 0.05 eV on a centre and 1 point on a share nine times in ten, but another choice of orbitals often changes a share by 10 to 60% of itself, and typically moves a centre by 0.1 eV, or by 0.3 for an early metal's d and 0.7 for a metal's p."}, "notes": ["Our DFT code projects the states on free atoms' orbitals, made orthogonal by Löwdin's method, and our own script averages over energy, so counts and shares are approximate.", "A shell's centre is the mean energy of the middle 80% of its filled states, over all its element's atoms, and its marks are the means around their 10% and 90% points. Its count includes its share of the bonds, so a formally empty shell has one too.", "Energies are from the Fermi level, and states are counted down to −12 eV, or −17 for Ga 4s and Ga 4p. A shell may have gaps between its marks, so its centre is a mean and needn't be a level. Weight in a distant band can pull a mark far out, and the centre too.", "Densities of states are of both spins, and are converged to about 5%, except beside narrow peaks and in dips. Those at the Fermi level are averaged over about 0.1 eV, so beside a steep edge they take in its tail.", "The rest of the states lies in shells that aren't named, such as most elements' outer s, or in no orbital, as between the atoms. Most metals' empty p shells aren't projected on, so their neighbours' counts and shares take in part of that weight.", "The remaining notes are on the crystal's structure and ground state.", "r²SCAN can give a metal moments that are too large, or that the real one lacks, and can choose the wrong order.", "r²SCAN's large moments on Mn made several metals' volumes over 5% too large in our tests."], "caution": "The crystal's structure or ground state is in some doubt; see the notes after the results.", "structure": {"cell": {"a": 6.157}, "sites": [["Mn", "4a", 0, 0, 0], ["Mn", "8c", 0.25, 0.25, 0.25], ["Ga", "4b", 0.5, 0.5, 0.5]], "relaxed_in": "r²SCAN", "starting_structure": "a calculated one from the Materials Project"}, "values": {"filled_shells": {"Mn 3d": {"electrons_per_atom": 5.6, "centre_eV": -3.46, "lower_mark_eV": -4.7, "upper_mark_eV": -1.3}, "Ga 4s": {"electrons_per_atom": 1.4, "centre_eV": -7.39, "lower_mark_eV": -9.1, "upper_mark_eV": -2.6}, "Ga 4p": {"electrons_per_atom": 3.2, "centre_eV": -3.38, "lower_mark_eV": -6.0, "upper_mark_eV": -0.8}}, "states_at_the_fermi_level_per_eV_per_atom": 0.58, "mean_states_per_eV_per_atom_in_ranges_from_the_fermi_level": {"−1.5 to 0 eV": 0.51, "−0.3 to 0 eV": 0.56, "0 to 0.3 eV": 0.72, "0 to 1.5 eV": 1.09}, "shares_at_the_fermi_level_percent": {"Mn 3d": 74, "Ga 4p": 11, "Ga 4s": 1, "the rest": 14}, "states_at_the_fermi_level_per_eV_per_atom_of_its_element": {"Mn 3d": 0.57, "Ga 4s": 0.023, "Ga 4p": 0.26}}, "ground_state": {"method": "r²SCAN", "program": "our DFT code", "energy_above_hull_meV_per_atom": 15, "magnetic_order": "ferrimagnetic"}, "notes_on_the_results": {"notes": ["Within 1.5 eV of the Fermi level the density of states, per eV and atom and averaged over about 0.1 eV, is highest (2.02) at +1.45 eV. Within 1.5 eV of the Fermi level it is lowest (0.47) at −0.60 eV.", "The remaining notes are on the crystal's structure and ground state.", "The crystal lies 15 meV per atom above another structure of this formula, one from the Materials Project in space group I4/mmm."]}, "run_times": {"this_property": ["Our DFT code, r²SCAN single point with density of states (4 atoms, 10×10×10 k-mesh, 19×19×19 k-mesh for the density of states, spin-polarised): 22 s on 4 vCPUs (AMD EPYC)."]}}